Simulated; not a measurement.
{"formula": "Li2CaCeF8", "space_group": "I-4", "property": "elastic stiffness", "method": {"name": "r²SCAN, from the stresses under strains of about 1% with the atoms relaxed, at 0 K", "program": "dft", "known_error": "In our tests of r²SCAN on semiconductors and insulators without moments, the bulk modulus was typically 6% from the measured one (167 crystals), and the shear modulus 4%, mostly too high (57)."}, "notes": ["The constants are the independent ones, in Voigt's notation, with x along a and y in the plane of a and b.", "The first three moduli are a polycrystal's, as Hill's means of Reuss's and Voigt's bounds, and they give the sound speeds and the Debye temperature. The hydrostatic bulk modulus is a single crystal's, in the limit of zero pressure. The minimum conductivity is Cahill's estimate of what vibrations alone would carry in the same solid fully disordered, at high temperature, and isn't the crystal's.", "An elastically stable crystal can still have unstable vibrations.", "The remaining notes are on the crystal's structure and ground state.", "The gap of a halide in r²SCAN is typically 25 to 35% too narrow, by our tests."], "values": {"bulk_modulus_GPa": 73.9, "shear_modulus_GPa": 27.5, "young_modulus_GPa": 73.3, "poisson_ratio": 0.33, "elastically_stable": true, "elastic_constants_GPa": {"C11": 108, "C12": 50.7, "C13": 53.5, "C33": 139, "C44": 32.2, "C66": 19.2, "C16": 10.7}, "density_g_per_cm3": 3.9, "hydrostatic_bulk_modulus_GPa": 73.3, "bulk_modulus_bounds_GPa": [73.3, 74.5], "shear_modulus_bounds_GPa": [25.1, 29.9], "universal_anisotropy_index": 0.96, "bulk_over_shear_modulus": 2.69, "young_moduli_along_x_y_z_GPa": [65.3, 65.3, 103], "linear_compressibilities_along_x_y_z_per_TPa": [5.24, 5.24, 3.16], "longitudinal_sound_speed_km_per_s": 5.32, "transverse_sound_speed_km_per_s": 2.65, "mean_sound_speed_km_per_s": 2.98, "debye_temperature_K": 384, "minimum_lattice_thermal_conductivity_W_per_m_K": 1.1}, "structure": {"cell": {"a": 5.196, "c": 10.917}, "sites": [["Li", "2a", 0, 0, 0], ["Li", "2c", 0, 0.5, 0.25], ["Ca", "2b", 0, 0, 0.5], ["Ce", "2d", 0, 0.5, 0.75], ["F", "8g", 0.1586, 0.2746, 0.9141], ["F", "8g", 0.1686, 0.7768, 0.3285]], "relaxed_in": "r²SCAN", "starting_structure": "a calculated one, made by putting other elements into a structure from the Materials Project or the Crystallography Open Database and relaxing it with the learned potential PET-OMat"}, "ground_state": {"method": "r²SCAN", "program": "dft", "energy_above_hull_meV_per_atom": 0, "magnetic_order": "none"}, "run_times": {"this_property": ["r²SCAN relaxation in a fixed cell for the elastic constants, 4 runs (12 atoms, 128 k-points, 5 steps): 20 to 29 s each on 16 vCPUs (Intel Xeon), summing to 99 s.", "r²SCAN relaxation in a fixed cell for the elastic constants (12 atoms, 128 k-points, 2 steps): 24 s on 4 vCPUs (Intel Xeon).", "Together these used 28 vCPU-minutes."]}}